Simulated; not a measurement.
{"formula": "K3AuO", "space_group": "Pm-3m", "property": "infrared spectrum", "method": {"name": "r²SCAN+rVV10, from the harmonic vibrations at Γ and the Born charges, with the response to a field in r²SCAN", "program": "dft", "known_error": "In our tests of r²SCAN on 200 measured infrared and Raman lines of 41 crystals, half of the frequencies were within 1.6% and nine in ten within 7%, soft ones worst, but no intensity was compared with a measurement."}, "notes": ["By symmetry, the optical modes are 3T1u, seen in infrared spectra alone; and T2u, seen in neither.", "Only a few kinds of bond are examined in naming a mode's motion, so it may also stretch others.", "The lines are at their harmonic, transverse frequencies. Stability away from Γ wasn't calculated. Intensities are areas, averaged over directions and for a mole of the formula as it's written. A relative one has the largest as 100, and is null where symmetry forbids the line. Only the main shares of the kinetic energy are given.", "The values leave out spin–orbit coupling."], "caution": "The crystal's structure or ground state is in some doubt; see the notes after the results.", "values": {"infrared_active_lines": 3, "strongest_line_cm-1": 264, "its_intensity_km_per_mol": 932, "total_intensity_km_per_mol": 1463, "highest_polar_longitudinal_frequency_cm-1": 317, "lines": [{"frequency_cm-1": 53, "symmetry": "T1u", "relative_intensity": 4, "raman_active": false, "kinetic_energy": "K 54%, Au 40%"}, {"frequency_cm-1": 57, "symmetry": "T2u", "relative_intensity": null, "raman_active": false, "kinetic_energy": "K 100%"}, {"frequency_cm-1": 115, "symmetry": "T1u", "relative_intensity": 53, "raman_active": false, "kinetic_energy": "K 74%, O 26%"}, {"frequency_cm-1": 264, "symmetry": "T1u", "relative_intensity": 100, "raman_active": false, "kinetic_energy": "O 63%, K 37%", "motion": "stretches K–O"}]}, "structure": {"cell": {"a": 5.177}, "sites": [["K", "3c", 0, 0.5, 0.5], ["Au", "1a", 0, 0, 0], ["O", "1b", 0.5, 0.5, 0.5]], "relaxed_in": "r²SCAN+rVV10", "starting_structure": "a measured one from the Crystallography Open Database"}, "ground_state": {"method": "r²SCAN+rVV10", "program": "dft", "energy_above_hull_meV_per_atom": 31, "magnetic_order": "none"}, "notes_on_the_results": {"notes": ["The Born charges, as means over directions and each element's atoms, are 1.14 for K, −0.91 for Au and −2.51 for O. A flat surface's strongest phonon polariton, at which the permittivity is −1, lies at 307 cm⁻¹.", "The remaining notes are on the crystal's structure and ground state.", "Learned potentials relaxed some other structures of this formula and put them higher, and DFT didn't calculate them, so one may still be lower.", "In our tests on compounds of Rh, Ir, Pd, Pt or Au with oxygen or a halogen, so narrow a gap in r²SCAN+rVV10 was typically 45 to 65% narrower than HSE06's, which may itself be too wide."]}, "run_times": {"this_property": ["r²SCAN+rVV10 finite-difference Γ-point phonons with their ground state (5 atoms, 7×7×7 k-mesh): 14 s on 16 vCPUs (AMD EPYC).", "r²SCAN DFPT permittivity and Born charges with their ground state (5 atoms, 7×7×7 k-mesh, further k-points of its own for the field's response): 25 s on 4 vCPUs (AMD EPYC).", "Together these used 5.4 vCPU-minutes."]}}